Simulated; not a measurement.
{"material": "Cmcm BaPd(010) on Cmc2₁ WP₂(021)", "family": "joints between two conductors", "design": {"substrate": "WP2", "film": "BaPd", "fit": 1}, "method": "One abrupt interface between two stoichiometric slabs in vacuum, at 0 K, with the film strained to the substrate. Indices are on the axes of each space group's standard setting. Each crystal was relaxed beforehand in r²SCAN+rVV10 in VASP. The learned potential PET-MAD ranked its faces and endings, and with D3 chose the arrangement, and but for magnetic metals and some other magnets set the film's thinning and inner displacements and each slab's far face, which DFT holds as they are. r²SCAN+rVV10 in our DFT code (PAW, 480 eV, dipole correction) relaxed up to 6 Å on each side of the interface, and the same atoms of each slab alone, for up to three pairs of endings. The values are those of the pair with the highest work of separation less the cost of its two cuts, which is the potential's less what the bare slabs gain in DFT.", "check_against_measurements": {"summary": "The works were compared with published values for 30 pairs. The 6 pairs of solid elements, whose values rest on estimated surface energies, were 0.27 J/m² off (root mean square), but the 24 of a metal on a carbide, nitride or boride, mostly measured as liquid drops and then raised by 28% (the median by which the solid metals' calculated surface energies exceed their liquids' measured surface tensions), were 1.3 J/m² too high on average, and their differences hardly beat predicting none (1.15 against 1.26 J/m²). The work functions of 41 faces, nearly all of elements, were 0.31 eV off, and 0.11 eV too low on average. Works between other compounds, and the distance, are unchecked. About a fifth of the library was added after this comparison: most of its magnets, ordered alloys and semimetals, every crystal of over 24 atoms, and those with Pr, Nd or a noble gas.", "properties": {"work of separation": {"bar": "missed, with an error in a change of 1.18 J/m², against a bar of 0.45 and 1.44 for predicting no change", "least_change_taken_as_resolved": "1.45 J/m²"}, "contact potential": {"bar": "missed, with an error in a change of 0.41 eV, against a bar of 0.30 and 0.82 for predicting no change", "least_change_taken_as_resolved": "0.45 eV"}}}, "warnings": ["Nothing tests how far the two crystals would react in time, or whether this interface could be grown. Other faces, endings or oxygen contents can give very different values."], "caution": "Some of these results are doubtful; see the notes after them.", "substrate": {"formula": "WP2", "space_group": "Cmc2_1", "lattice_lengths_A": [3.172, 11.144, 4.972], "face": "(021)", "cells_in_the_ending": 1, "outer_planes_before_relaxing": "P₂, P at 1.3 Å, W at 1.6 Å, W at 2.1 Å", "on_the_relaxed_bare_face": "each element's outermost atom lies at a depth of 0.0 Å for P and 1.9 Å for W", "bare_work_function_eV": 5.26}, "film": {"formula": "BaPd", "space_group": "Cmcm", "lattice_lengths_A": [4.395, 11.812, 4.611], "face": "(010)", "cells_in_the_ending": 1, "outer_planes_before_relaxing": "Ba, Pd at 0.8 Å, Pd at 2.5 Å", "on_the_relaxed_bare_face": "each element's outermost atom lies at a depth of 0.0 Å for Ba and 1.0 Å for Pd", "note": "The lattice lengths are the unstrained crystal's, and the bare levels the strained film's.", "bare_work_function_eV": 2.13}, "fit": "6 cells of BaPd(010) on 5 of WP₂(021), with [100] along [31-2], in 118.4 Å² and 168 atoms; the film is strained by +1.1% and −3.6% in the plane and +2.2% along its normal", "values": {"work_of_separation_J_per_m2": 1.73, "shortest_distance_across_A": 2.37, "contact_potential_eV": -3.13}, "standard_errors": {}, "definitions": {"work_of_separation_J_per_m2": "The energy to part the interface into two relaxed slabs, with the film still strained.", "shortest_distance_across_A": "The shortest distance between an atom of the substrate and one of the film.", "contact_potential_eV": "The film's work function less the substrate's, on the bare faces that join."}, "search": ["the learned potential PET-MAD, with D3's dispersion, relaxed 32 placings, and has a work of separation of 1.84 J/m² for this one", "WP₂ ends, before relaxing and in one cell of its face, in P₂, P at 1.3 Å, W at 1.6 Å, W at 2.1 Å", "BaPd ends, before relaxing and in one cell of its face, in Ba, Pd at 0.8 Å, Pd at 2.5 Å"], "other_endings": [], "bonding": "shortest distance across 2.37 Å (Pd–P, the film's atom first); contacts within 1.17 times their covalent radii and 0.7 Å of both atoms' shortest: Pd–P 1.7 per nm² at 2.37–2.43 Å, Ba–P 16.0 per nm² at 2.94–3.64 Å, Ba–W 0.8 per nm² at 3.75 Å", "structure": {"cell_A": [[4.757, 7.468, 0.0], [-11.1, 7.468, 0.0], [0.0, 0.0, 40.32]], "symbols": "P W W P P P P W W P P P P W W P P P P W W P P P P W W P P P P W W P P P P W W P P P P W W P P P P W W P P P P W W P P P P W W P P P P W W P P P P W W P P P P W W P P P P W W P P P P W W P P P P W W P P P P W W P P P P W W P P P P W W P P P Ba Pd Pd Ba Ba Pd Pd Ba Ba Pd Pd Ba Ba Pd Pd Ba Ba Pd Pd Ba Ba Pd Pd Ba Ba Pd Pd Ba Ba Pd Pd Ba Ba Pd Pd Ba Ba Pd Pd Ba Ba Pd Pd Ba Ba Pd Pd Ba", "substrate_atoms": 120, "positions_from_the_learned_potential_A": [[-6.35, 13.48, 7.35], [-4.76, 11.81, 8.22], [-9.52, 7.41, 8.68], [-4.76, 9.37, 8.68], [-6.35, 11.81, 10.01], [-6.34, 13.94, 10.25], [-4.76, 9.31, 10.91], [-6.34, 7.59, 11.78], [-6.34, 10.74, 12.24], [-4.76, 12.64, 12.56], [-4.76, 7.64, 13.68], [-4.76, 9.78, 13.88], [-4.76, 12.59, 14.7], [-6.34, 10.85, 15.47], [-6.34, 14.05, 15.94], [-6.35, 8.47, 16.25], [-4.76, 10.93, 17.38], [-4.75, 13.06, 17.62], [-6.36, 8.41, 18.4], [-6.35, 14.17, 19.21], [-4.8, 9.9, 19.66], [-6.36, 11.73, 20.04], [-9.53, 6.81, 21.14], [-6.38, 8.87, 21.33], [-7.93, 6.01, 7.35], [-6.35, 4.34, 8.22], [-6.34, 7.41, 8.68], [-1.59, 9.37, 8.68], [-3.17, 11.81, 10.01], [-7.93, 6.47, 10.25], [-1.59, 9.31, 10.91], [-3.17, 7.59, 11.78], [-3.17, 10.74, 12.24], [-6.34, 5.17, 12.56], [-1.59, 7.64, 13.68], [-1.59, 9.78, 13.88], [-6.34, 5.12, 14.7], [-3.17, 10.85, 15.47], [-7.93, 6.59, 15.94], [-3.17, 8.47, 16.25], [-1.59, 10.93, 17.37], [-6.36, 5.6, 17.6], [-3.17, 8.44, 18.4], [-7.94, 6.66, 19.18], [-1.6, 9.92, 19.64], [-3.2, 11.71, 20.06], [-6.25, 6.67, 21.03], [-3.19, 9.06, 21.33], [-4.76, 6.01, 7.35], [-3.17, 4.34, 8.22], [-3.17, 7.41, 8.68], [1.58, 9.37, 8.68], [-4.76, 4.34, 10.01], [-4.76, 6.47, 10.25], [1.59, 9.31, 10.91], [0.0, 7.59, 11.78], [-4.76, 3.27, 12.24], [-3.17, 5.17, 12.56], [1.59, 7.64, 13.68], [-3.17, 2.31, 13.88], [-3.17, 5.12, 14.7], [-4.76, 3.38, 15.47], [-4.76, 6.59, 15.94], [0.0, 8.47, 16.25], [-3.17, 3.48, 17.35], [-3.16, 5.6, 17.59], [0.0, 8.42, 18.4], [-4.74, 6.69, 19.13], [-3.21, 2.48, 19.6], [-4.78, 4.27, 19.93], [-3.2, 6.83, 21.08], [0.01, 9.08, 21.32], [1.58, 6.01, 7.35], [-7.93, 11.81, 8.22], [3.17, 7.41, 8.68], [-7.93, 9.37, 8.68], [1.58, 4.34, 10.01], [1.59, 6.47, 10.25], [-7.93, 9.31, 10.91], [-9.51, 7.59, 11.78], [1.59, 3.27, 12.24], [3.17, 5.17, 12.56], [-7.93, 7.64, 13.68], [-7.93, 9.78, 13.88], [3.17, 5.12, 14.7], [1.59, 3.38, 15.47], [1.59, 6.59, 15.94], [-9.52, 8.47, 16.26], [-7.92, 10.94, 17.37], [3.19, 5.61, 17.62], [-9.51, 8.42, 18.42], [1.61, 6.7, 19.22], [-7.9, 9.91, 19.65], [1.61, 4.28, 19.84], [3.19, 7.07, 21.11], [-9.45, 9.05, 21.34], [-1.59, 6.01, 7.35], [-0.0, 4.34, 8.22], [-0.0, 7.41, 8.68], [-0.0, 1.9, 8.68], [-1.59, 4.34, 10.01], [-1.58, 6.47, 10.25], [0.0, 1.84, 10.91], [3.17, 7.59, 11.78], [-1.59, 3.27, 12.24], [-0.0, 5.17, 12.56], [-0.0, 0.17, 13.68], [-0.0, 2.31, 13.88], [-0.0, 5.12, 14.7], [-1.59, 3.38, 15.47], [-1.59, 6.59, 15.94], [3.17, 8.47, 16.27], [-0.01, 3.48, 17.37], [-0.0, 5.61, 17.6], [3.19, 8.45, 18.42], [-1.58, 6.69, 19.17], [0.04, 2.49, 19.66], [-1.58, 4.29, 20.01], [-0.0, 6.86, 21.1], [-1.67, 1.84, 21.34], [-5.85, 13.34, 32.97], [-5.19, 10.23, 31.99], [-7.03, 11.48, 30.41], [-4.0, 12.09, 29.59], [-7.08, 11.46, 26.94], [-3.89, 12.12, 26.34], [-5.85, 13.32, 25.02], [-7.52, 6.5, 23.7], [-2.15, 10.85, 32.97], [-1.49, 7.74, 31.99], [-3.33, 8.99, 30.41], [-0.3, 9.6, 29.59], [-3.37, 9.08, 26.94], [-0.29, 9.62, 26.23], [-2.04, 10.97, 24.73], [-3.65, 4.07, 23.06], [1.55, 8.36, 32.97], [2.21, 5.25, 31.99], [0.37, 6.5, 30.41], [3.4, 7.11, 29.59], [0.34, 6.46, 26.93], [3.26, 7.06, 26.3], [1.46, 8.3, 24.71], [-0.19, 1.08, 23.75], [-8.23, 9.61, 32.97], [-7.57, 6.49, 31.99], [-9.41, 7.74, 30.41], [-6.38, 8.36, 29.59], [-9.35, 7.75, 27.03], [-6.78, 8.87, 25.55], [-7.92, 9.51, 23.13], [-4.95, 10.94, 23.19], [-4.52, 7.12, 32.97], [-3.87, 4.0, 31.99], [-5.71, 5.25, 30.41], [-2.68, 5.87, 29.59], [-5.62, 5.22, 26.97], [-2.63, 5.76, 26.0], [-4.68, 7.29, 25.1], [-1.59, 7.79, 23.68], [-0.82, 4.63, 32.97], [-0.17, 1.51, 31.99], [-2.01, 2.76, 30.41], [1.02, 3.38, 29.59], [-2.08, 2.67, 26.94], [1.77, 2.81, 25.41], [-0.51, 4.27, 25.14], [1.86, 4.96, 23.0]], "relaxed_positions_A": [[-6.35, 13.48, 7.35], [-4.76, 11.81, 8.22], [-9.52, 7.41, 8.68], [-4.76, 9.37, 8.68], [-6.35, 11.81, 10.01], [-6.34, 13.94, 10.25], [-4.76, 9.31, 10.91], [-6.34, 7.59, 11.78], [-6.34, 10.74, 12.24], [-4.76, 12.64, 12.56], [-4.76, 7.64, 13.68], [-4.76, 9.78, 13.88], [-4.76, 12.59, 14.7], [-6.34, 10.85, 15.47], [-6.34, 14.05, 15.94], [-6.35, 8.48, 16.27], [-4.76, 10.96, 17.4], [-4.75, 13.09, 17.6], [-6.35, 8.44, 18.43], [-6.34, 14.18, 19.21], [-4.78, 9.9, 19.68], [-6.35, 11.77, 20.02], [-9.53, 6.82, 21.17], [-6.37, 8.94, 21.36], [-7.93, 6.01, 7.35], [-6.35, 4.34, 8.22], [-6.34, 7.41, 8.68], [-1.59, 9.37, 8.68], [-3.17, 11.81, 10.01], [-7.93, 6.47, 10.25], [-1.59, 9.31, 10.91], [-3.17, 7.59, 11.78], [-3.17, 10.74, 12.24], [-6.34, 5.17, 12.56], [-1.59, 7.64, 13.68], [-1.59, 9.78, 13.88], [-6.34, 5.12, 14.7], [-3.17, 10.85, 15.47], [-7.93, 6.59, 15.94], [-3.17, 8.48, 16.27], [-1.59, 10.95, 17.39], [-6.35, 5.62, 17.58], [-3.18, 8.45, 18.43], [-7.94, 6.67, 19.22], [-1.6, 9.92, 19.68], [-3.19, 11.75, 19.92], [-6.25, 6.75, 21.08], [-3.21, 9.07, 21.37], [-4.76, 6.01, 7.35], [-3.17, 4.34, 8.22], [-3.17, 7.41, 8.68], [1.58, 9.37, 8.68], [-4.76, 4.34, 10.01], [-4.76, 6.47, 10.25], [1.59, 9.31, 10.91], [0.0, 7.59, 11.78], [-4.76, 3.27, 12.24], [-3.17, 5.17, 12.56], [1.59, 7.64, 13.68], [-3.17, 2.31, 13.88], [-3.17, 5.12, 14.7], [-4.76, 3.38, 15.47], [-4.76, 6.59, 15.94], [-0.0, 8.48, 16.27], [-3.17, 3.5, 17.37], [-3.16, 5.62, 17.57], [-0.01, 8.44, 18.42], [-4.75, 6.68, 19.16], [-3.2, 2.47, 19.63], [-4.78, 4.3, 19.87], [-3.18, 6.83, 21.11], [0.02, 9.12, 21.37], [1.58, 6.01, 7.35], [-7.93, 11.81, 8.22], [3.17, 7.41, 8.68], [-7.93, 9.37, 8.68], [1.58, 4.34, 10.01], [1.59, 6.47, 10.25], [-7.93, 9.31, 10.91], [-9.51, 7.59, 11.78], [1.59, 3.27, 12.24], [3.17, 5.17, 12.56], [-7.93, 7.64, 13.68], [-7.93, 9.78, 13.88], [3.17, 5.12, 14.7], [1.59, 3.38, 15.47], [1.59, 6.59, 15.94], [-9.52, 8.48, 16.28], [-7.93, 10.96, 17.39], [3.19, 5.63, 17.6], [-9.52, 8.44, 18.44], [1.59, 6.7, 19.22], [-7.92, 9.92, 19.68], [1.58, 4.3, 19.84], [3.2, 7.01, 21.13], [-9.47, 9.06, 21.37], [-1.59, 6.01, 7.35], [-0.0, 4.34, 8.22], [-0.0, 7.41, 8.68], [-0.0, 1.9, 8.68], [-1.59, 4.34, 10.01], [-1.58, 6.47, 10.25], [0.0, 1.84, 10.91], [3.17, 7.59, 11.78], [-1.59, 3.27, 12.24], [0.0, 5.17, 12.56], [0.0, 0.17, 13.68], [0.0, 2.31, 13.88], [0.0, 5.12, 14.7], [-1.59, 3.38, 15.47], [-1.59, 6.59, 15.94], [3.17, 8.48, 16.28], [-0.0, 3.49, 17.39], [-0.0, 5.63, 17.58], [3.18, 8.45, 18.43], [-1.59, 6.69, 19.18], [0.0, 2.48, 19.7], [-1.6, 4.32, 19.93], [-0.02, 6.9, 21.12], [-1.69, 1.77, 21.37], [-5.85, 13.35, 33.11], [-5.19, 10.24, 32.13], [-7.03, 11.49, 30.55], [-4.0, 12.1, 29.72], [-7.1, 11.49, 27.04], [-3.86, 12.14, 26.44], [-5.84, 13.34, 25.15], [-7.54, 6.52, 23.79], [-2.15, 10.86, 33.11], [-1.49, 7.75, 32.13], [-3.33, 9.0, 30.55], [-0.3, 9.61, 29.72], [-3.37, 9.11, 27.07], [-0.3, 9.6, 26.32], [-2.03, 10.97, 24.83], [-3.72, 4.07, 23.1], [1.56, 8.37, 33.11], [2.21, 5.26, 32.13], [0.37, 6.51, 30.55], [3.4, 7.12, 29.72], [0.35, 6.46, 27.05], [3.27, 7.11, 26.42], [1.47, 8.32, 24.78], [-0.21, 1.07, 23.82], [-8.22, 9.62, 33.11], [-7.57, 6.5, 32.13], [-9.41, 7.75, 30.55], [-6.37, 8.37, 29.72], [-9.34, 7.79, 27.16], [-6.77, 8.93, 25.53], [-7.94, 9.52, 23.12], [-4.96, 10.93, 23.27], [-4.52, 7.13, 33.11], [-3.87, 4.01, 32.13], [-5.71, 5.26, 30.55], [-2.67, 5.88, 29.72], [-5.58, 5.21, 27.09], [-2.61, 5.77, 25.97], [-4.66, 7.33, 25.17], [-1.59, 7.83, 23.74], [-0.82, 4.64, 33.11], [-0.17, 1.53, 32.13], [-2.01, 2.77, 30.55], [1.03, 3.39, 29.72], [-2.09, 2.69, 27.08], [1.8, 2.79, 25.42], [-0.47, 4.23, 25.27], [1.76, 4.93, 22.99]], "largest_force_eV_per_A": 0.055}, "notes_on_the_results": {"warnings": ["The joined cell has rearranged, moving an atom of Pd in BaPd by 1.5 Å, and another search could end elsewhere.", "In the joined cell, through much of the slab of BaPd, some distances between neighbours have changed by about 0.6 Å beyond any strain, so it may no longer have the structure that is named."]}, "run_times": ["structure search with the learned potential PET-MAD and D3 (168 atoms): 446 s on 16 vCPUs (AMD EPYC).", "r²SCAN+rVV10 relaxation of a slab in our DFT code, 2 runs (120 to 168 atoms): 232 to 418 s each on 16 vCPUs (AMD EPYC).", "r²SCAN+rVV10 single point of a slab in our DFT code (168 atoms): 257 s on 60 vCPUs (Intel Xeon).", "r²SCAN+rVV10 single point of a slab in our DFT code (120 atoms): 112 s on 16 vCPUs (AMD EPYC).", "r²SCAN+rVV10 relaxation of a slab in our DFT code (48 atoms): 92 s on 16 vCPUs (AMD EPYC).", "r²SCAN+rVV10 single point of a slab in our DFT code (48 atoms): 409 s on 16 vCPUs (Intel Xeon)."]}